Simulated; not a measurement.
{"formula": "CoI2", "space_group": "P-3m1", "property": "relaxed structure and ground state", "method": {"name": "r²SCAN+D3", "program": "dft", "in_general": "The crystal is relaxed with density functional theory in a plane-wave PAW code, using r²SCAN+D3, with spin. That is r²SCAN, a meta-GGA functional, with the D3(BJ) correction for dispersion forces. DFT starts from a learned potential's guess (PET-MAD or PET-OMat) where that lies near the starting structure, and from the starting structure too where the guess goes far. A few collinear magnetic orders are tried wherever a moment survives, and the relaxation keeps the starting symmetry unless such an order lowers it. All this is at 0 K, for perfectly ordered crystals, without zero-point energy, spin–orbit coupling or a Hubbard U. D3 adds an attraction between pairs of atoms, whose strength goes by their elements and their numbers of neighbours. It is used with Becke–Johnson damping and without its three-body term. D4 has one, but its pair terms differ too, since they depend on charges and have other fitted numbers. In the binding between layers, chains or molecules, that difference outweighed the triples in about half of 38 crystals that we compared. For some elements the pairs' strength can change abruptly with the number of neighbours, which put steps of up to 75 meV per atom in the energies of their measured crystals as we scaled the cells. Such steps turned up with Cr, Mn, Fe, Co, Ni, Ge, Mo, Tc, Ru, Pd, In, Sn, W, Re, Tl and Pb, though seldom with some of them.", "caveats": ["Spin–orbit coupling, which is left out, may narrow this gap. In our tests on 207 iodides, pooled over methods from PBE and r²SCAN to hybrids and G₀W₀, it took 0.2 eV off the gap in the median, and up to 0.5."]}, "notes": ["The dispersion term of r²SCAN+D3 can change abruptly with an atom's number of neighbours. As we scaled measured crystals' cells, this put steps of up to 15 meV per atom in the energies of some with Co. We didn't check this crystal or its elements' references for such a step. One could make its cell and energy wrong."], "caution": "Some of these results are doubtful; see the notes after them.", "structure": {"cell": {"a": 4.018, "c": 6.606}, "sites": [["Co", "1a", 0, 0, 0], ["I", "2d", "1/3", "2/3", 0.233]], "relaxed_in": "r²SCAN+D3", "starting_structure": "a calculated one from the Materials Project", "before_relaxation": {"space_group": "P-3m1", "cell": {"a": 3.892, "c": 6.634}, "sites": [["Co", "1a", 0, 0, 0], ["I", "2d", "1/3", "2/3", 0.2228]]}}, "values": {"volume_Å3_per_atom": 30.78, "density_g_per_cm3": 5.62, "formation_energy_eV_per_atom": -0.247, "band_gap_eV": 1.08, "least_direct_gap_eV": 1.11, "magnetic_order": "antiferromagnetic", "net_spin_moment_μB_per_formula_unit": 0.0, "largest_atomic_spin_moment_μB": 2.5}, "measured": ["Measured at an unlisted temperature: a = 3.960 Å and c = 6.650 Å (Wyckoff, Crystal Structures, volume 1, 1963; COD 9009100). The relaxed volume is 2.3% larger. Only the cell is compared, since that entry's coordinates are uncertain."], "notes_on_the_results": {"notes": ["Relaxed CoI₂: space group P-3m1, 3 atoms in the primitive cell, 30.78 Å³ per atom, 5.62 g/cm³", "Neighbours: Co has 6 I at 2.78 Å [CoI₆ octahedron]. I has 3 Co at 2.78 Å.", "The strongest bonds, judged by their lengths, form layers, and the shortest contact between those is I–I at 4.22 Å.", "Formation energy: −0.247 eV per atom, from ferromagnetic fcc Co (space group Fm-3m; r²SCAN+D3 puts this form 24 meV per atom lower than hcp Co) and solid I₂ (space group Cmce).", "D3's coefficients for Co aren't steady in this crystal. As its lengths go from 85% to 102%, their change moves D3's energy by 12.9 meV per atom, by the program s-dftd3. In our tests of HSE06+D3, crystals in which it moved by over 8 meV per atom typically came out 2% larger in volume than in r²SCAN+rVV10, and others 3% smaller. So this cell and its energy may be false.", "Magnetism: antiferromagnetic, with no net moment. Spins are opposed in 2/3 of the Co–Co pairs at 4.02 Å. The moments within atomic spheres, whose radii are about 0.4 of each atom's shortest bond and so grow with it, are Co ±2.50, I ±0.04 μB.", "This is the lowest state found from 23 collinear starts. On one structure close to the final one, rougher runs with fewer k-points give the states these energies in meV per Co, by the share of Co–Co pairs that are opposed: this order (2/3 at 4.02 Å, all at 6.61 Å and 1/3 at 6.96 Å), −9.6; none at 4.02 Å, all at 6.61 Å and none at 6.96 Å, −8.1; 2/3 at 4.02 Å, none at 6.61 Å and 2/3 at 6.96 Å, −3.5; 2/3 at 4.02 Å, all at 6.61 Å and 2/3 at 6.96 Å, −1.2; parallel, 0. With each relaxed and with the full k-points, this state lies 9.3 meV per Co below parallel spins.", "The starting symmetry leaves electrons in a partly filled degenerate level, which this order's lower symmetry splits. Parallel spins weren't found with the same distortion, so the small difference between the two may hold more than a coupling of the spins, and isn't counted as one.", "This order strains the crystal by up to 0.3%, which is averaged out in the structure above.", "Band gap (r²SCAN+D3): 1.08 eV, indirect. The least direct gap is 1.11 eV. That is in the zone of the magnetic cell, which is 4 times as large as the crystal's primitive cell and folds its bands. Spin–orbit coupling, which is left out, may narrow this gap. In our tests on 207 iodides, pooled over methods from PBE and r²SCAN to hybrids and G₀W₀, it took 0.2 eV off the gap in the median, and up to 0.5."], "on_the_method": {"caveats": ["D3's coefficients for Co aren't steady in this crystal. As its lengths go from 85% to 102%, their change moves D3's energy by 12.9 meV per atom, by the program s-dftd3. In our tests of HSE06+D3, crystals in which it moved by over 8 meV per atom typically came out 2% larger in volume than in r²SCAN+rVV10, and others 3% smaller. So this cell and its energy may be false.", "D3's coefficients change steeply with this crystal's size, which may have given it a false cell, energy, modulus or magnetic order."]}}, "run_times": {"this_calculation": ["r²SCAN+D3 single point, 24 runs: from 3 s (3 atoms, 288 k-points, light settings) to 50 s (6 atoms, 144 k-points, spin-polarised, light settings) on 4 vCPUs, summing to 6.8 min.", "r²SCAN+D3 single point, 7 runs (12 atoms, spin-polarised, light settings): from 9 s (72 k-points) to 42 s (128 k-points) on 16 vCPUs, summing to 2.8 min.", "r²SCAN+D3 relaxation, 6 runs (spin-polarised): from 17 s (3 atoms, 243 k-points, 5 steps) to 91 s (3 atoms, 243 k-points, 10 steps) on 4 vCPUs, summing to 4.7 min.", "r²SCAN+D3 relaxation, 7 runs (spin-polarised): from 27 s (6 atoms, 288 k-points, 2 steps) to 12 min (12 atoms, 50 k-points, 15 steps) on 16 vCPUs, summing to 33 min.", "r²SCAN+D3 relaxation, with its SCF unconverged (12 atoms, 50 k-points, spin-polarised): 88 s on 16 vCPUs (Intel Xeon).", "r²SCAN+D3 single point with band energies, 4 runs (12 atoms, 240 k-points, spin-polarised): from 49 s (bands at 26 k-points) to 2.3 min (bands at 66 k-points) on 16 vCPUs, summing to 4.8 min.", "s-dftd3, D3 dispersion energies at several volumes (3 atoms): 1 s on 4 vCPUs (Intel Xeon).", "Together these used 12 vCPU-hours."]}}